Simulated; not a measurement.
{"material": "amorphous Al₆₁Ba₃₉ oxynitride with 17% N", "family": "amorphous high-κ oxides", "design": {"base": "Al", "second": "Ba", "second_percent": 39, "third": null, "third_percent": 0, "fourth": null, "fourth_percent": 0, "nitrogen": 17}, "nominal_atomic_percent": {"Al": 27.69, "Ba": 17.71, "N": 9.28, "O": 45.32}, "method": "The learned potential PET-MAD-S 1.6 cooled 6 melts of about 98 atoms (starting temperature 3600 to 4000 K) at 79 to 89 K/ps, with its pressure corrected to DFT's, to 45% of their starting temperature, and then to 300 K in a few ps. r²SCAN+rVV10 then relaxed each glass's atoms and volume at 0 K. Springs kept the hot anions from pairing. So fast a quench leaves more disorder than a real glass has, and the composition may really crystallise or unmix. VASP then calculated the cells in r²SCAN+rVV10 at one k-point, without spin. A cell counts as relaxed if no force is over 0.15 eV/Å. A learned potential proposes how the ions follow a strain or a field, and directions in which it slides are pinned. That can leave one cell's modulus a fifth too high. The moduli are Voigt's averages, an upper bound. Neighbours are counted within 1.32 times the cation's usual distance to its three nearest anions, and their means are over the cations. The mean bond length averages each kind of bond's median. The formation energy is from the elements' crystals and molecules, whose runs had their own cutoff and k-meshes, with no correction. The electrons' responses are plain r²SCAN's. The spectrum is of independent electrons on a finer mesh, with the empty bands raised by HSE06's shift. Tauc's line is fitted where α is 30,000 to 200,000 per cm, and no gap is given where it ends well below the cells' lowest transitions. The index is at 633 nm, from ε∞ in a finite field, with that spectrum's dispersion.", "check_against_measurements": {"summary": "Against measurements on dense films and bulk glasses of oxides and oxynitrides, this method's mean error, and its root-mean-square error in a change, were: density 1% low and 5% (45 cases); Young's modulus 18% low and 21% (29 cases); index 1% high and 3% (34 cases); dielectric constant κ 3% low and 37% (76 cases); Tauc gap 13% low and 23% (31 cases, and 1 with no value). Over amorphous materials of all sorts, they were 1% high and 2% for 50 bond lengths, and 1% high and 13% for 53 coordination numbers. No formation energy or thermal conductivity was compared.", "properties": {"density": {"bar": "met", "least_change_taken_as_resolved": "12%"}, "Young's modulus": {"bar": "missed, with an error in a change of 21% (23% among films), against a bar of 11% and 64% for predicting no change", "least_change_taken_as_resolved": "26%"}, "refractive index": {"bar": "missed, with an error in a change of 4.1% among films, against a bar of 3.5% and 19% for predicting no change", "least_change_taken_as_resolved": "7%"}, "dielectric constant κ": {"bar": "missed, with an error in a change of 37% (45% among films), against a bar of 15% and 90% for predicting no change", "least_change_taken_as_resolved": "57%"}, "Tauc gap": {"bar": "missed, with an error in a change of 23%, against a bar of 9% and 39% for predicting no change", "least_change_taken_as_resolved": "26%"}, "mean bond length": {"bar": "missed, with an error in a change of 2.7% among films, against a bar of 2% and 22% for predicting no change", "least_change_taken_as_resolved": "4%"}, "mean coordination number": {"bar": "missed, with an error in a change of 13% (15% among films), against a bar of 10% and 69% for predicting no change", "least_change_taken_as_resolved": "17%"}}}, "density_g_per_cm3": {"mean": 4.274, "standard_error": 0.03, "cells": 6}, "youngs_modulus_gpa": {"mean": 81.114, "standard_error": 2.055, "cells": 6}, "refractive_index": {"mean": 1.827, "standard_error": 0.003, "cells": 4}, "static_dielectric_constant": {"mean": 12.662, "standard_error": 0.332, "cells": 4}, "tauc_gap_ev": {"mean": 4.126, "standard_error": 0.078, "cells": 4}, "mean_coordination": {"mean": 5.15, "standard_error": 0.063, "cells": 6}, "mean_bond_length_angstrom": {"mean": 2.319, "standard_error": 0.017, "cells": 6}, "formation_energy_ev_per_atom": {"mean": -2.851, "standard_error": 0.004, "cells": 6}, "reuss_lower_bound_on_youngs_modulus_gpa": 71.92, "neighbours": {"Al": {"N": {"number": 0.994, "median_distance_angstrom": 1.858}, "O": {"number": 3.043, "median_distance_angstrom": 1.783}}, "Ba": {"N": {"number": 0.837, "median_distance_angstrom": 2.94}, "O": {"number": 6.048, "median_distance_angstrom": 2.771}}, "N": {"Al": {"number": 2.981, "median_distance_angstrom": 1.858}, "Ba": {"number": 1.611, "median_distance_angstrom": 2.94}}, "O": {"Al": {"number": 1.853, "median_distance_angstrom": 1.783}, "Ba": {"number": 2.365, "median_distance_angstrom": 2.771}}}, "spectrum": {"note": "Near and below the gap it includes the defect states that so fast a quench leaves.", "photon_energy_ev": [3.1, 3.6, 4.1, 4.6, 5.1, 5.6, 6.1, 6.6, 7.1], "epsilon_2": [0.0, 0.014, 0.047, 0.157, 0.394, 0.654, 1.135, 1.642, 2.142]}, "notes_on_the_results": {"remarks": ["HSE06's highest filled and lowest empty levels at Γ, which may be a defect's, lie 3.51, 3.24, 3.67, 3.18 eV apart in the cells. It puts the six levels on each side of the gap 0.88 eV further apart, on average, than r²SCAN does.", "Tauc's line is fitted to the cells' mean r²SCAN spectrum of independent electrons, raised by that much, where α is 30,000 to 200,000 cm⁻¹. α first reaches 10,000 cm⁻¹ at 4.40 eV and 100,000 cm⁻¹ at 5.70 eV.", "The cells' own indices are 1.818, 1.835, 1.828, 1.827, and those cells' mean density is 4.306 g/cm³."]}, "run_times": ["melt and quench on the learned potential PET-MAD-S 1.6 (with VASP's single points, to correct its pressure), 6 runs (97 to 99 atoms): 3,490 to 7,146 s each on 4 vCPUs (AMD EPYC, Intel Xeon).", "r²SCAN+rVV10 relaxation in VASP, 6 runs (97 to 99 atoms): 329 to 2,813 s each on 16 vCPUs (AMD EPYC, Intel Xeon).", "r²SCAN response to a field in VASP, 4 runs (97 to 99 atoms): 958 to 1,613 s each on 16 vCPUs (AMD EPYC, Intel Xeon).", "r²SCAN+rVV10 force constants in VASP, 4 runs (97 to 99 atoms): 617 to 825 s each on 16 vCPUs (AMD EPYC).", "r²SCAN+rVV10 elastic constants in VASP, 6 runs (97 to 99 atoms): 789 to 2,409 s each on 16 vCPUs (AMD EPYC, Intel Xeon).", "HSE06 levels in VASP, 4 runs (97 to 99 atoms): 201 to 242 s each on 16 vCPUs (AMD EPYC).", "r²SCAN optical spectrum in VASP, 4 runs (97 to 99 atoms): 497 to 1,144 s each on 16 vCPUs (AMD EPYC, Intel Xeon)."]}